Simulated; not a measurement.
{"formula": "BaAuZn2Al", "space_group": "I4mm", "property": "electric field gradients and quadrupole couplings", "method": {"name": "r²SCAN", "program": "dft", "known_error": "These runs use's own PAW data, which differ from the ground state's."}, "notes": ["The gradients are for atoms at rest. Vzz is the tensor's principal value of largest size. A coupling is the size of eQVzz/h, for the isotope's tabulated quadrupole moment Q (Stone, IAEA, INDC(NDS)-0833, 2021).", "Spin–orbit coupling is left out, which can move the gradients at and beside Au. In our tests it moved some heavy elements' by next to nothing, and Bi's in Bi₂Se₃ by over half."], "caution": "Some of these results are doubtful; see the notes after them.", "structure": {"cell": {"a": 4.652, "c": 10.433}, "sites": [["Ba", "2a", 0, 0, 0], ["Au", "2a", 0, 0, 0.3813], ["Zn", "4b", 0, 0.5, 0.2474], ["Al", "2a", 0, 0, 0.6292]], "relaxed_in": "r²SCAN", "starting_structure": "a calculated one from the Open Quantum Materials Database"}, "values": {"sites": {"Ba": {"Vzz_1e21_V_per_m2": 3.49, "asymmetry": 0.0, "isotope": "137Ba", "quadrupole_coupling_size_MHz": 19.9, "highest_NQR_line_MHz": 9.95}, "Au": {"Vzz_1e21_V_per_m2": -11.7, "asymmetry": 0.0, "Vzz_axis": "along c (towards a neighbouring Al)", "isotope": "197Au", "quadrupole_coupling_size_MHz": 155, "highest_NQR_line_MHz": 77.4}, "Zn": {"Vzz_1e21_V_per_m2": -2.58, "asymmetry": 0.77, "isotope": "67Zn", "quadrupole_coupling_size_MHz": 7.61, "highest_NQR_line_MHz": 2.09}, "Al": {"Vzz_1e21_V_per_m2": 0.33, "asymmetry": 0.0, "isotope": "27Al", "quadrupole_coupling_size_MHz": 1.17, "highest_NQR_line_MHz": 0.351}}}, "ground_state": {"method": "r²SCAN", "program": "dft", "energy_above_hull_meV_per_atom": 97, "magnetic_order": "none"}, "notes_on_the_results": {"notes": ["By Löwdin's projections in the DFT code, Au's d orbitals hold 9.71 electrons, and dxy + dx²−y² − (dxz + dyz)/2 − dz² is +0.02, with z along the axis of Vzz. These counts move charge from anions to cations, so they compare only between sites with like neighbours, and to about 0.03 electron. A positive imbalance makes Vzz more positive, but uneven p orbitals, which aren't counted, often outweigh it.", "The gradient at Au is less sure than the known error says. Those of linear gold(I) were 11 to 38% too small, and those of square-planar gold(III) up to 1.9 mm/s off, most of all where the measured one is near zero.", "At Ba, Zn and Al, a coarser mesh of k-points may change the gradient by up to a quarter, or by 0.04 × 10²¹ V/m² where it is small."]}, "run_times": {"this_property": ["r²SCAN single point with electric field gradients (5 atoms, 3,888 k-points): 28 s on 4 vCPUs (Intel Xeon).", "r²SCAN single point with electric field gradients on a coarser k-mesh as a check (5 atoms, 1,600 k-points): 15 s on 4 vCPUs (Intel Xeon).", "r²SCAN single point (5 atoms, 864 k-points): 29 s on 4 vCPUs (Intel Xeon).", "Together these used 4.8 vCPU-minutes."]}}